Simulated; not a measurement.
{"material": "amorphous Si₀.₇Hf₀.₃O₂ on Si", "family": "amorphous insulators on silicon, germanium and other cubic channels", "design": {"channel": "Si", "host": "Si", "guest": "Hf", "share": 0.3, "nitrogen": 0}, "what": "one periodic stack of amorphous Si₀.₇Hf₀.₃O₂ and Si(001), with two interfaces", "formula": "Hf12O96Si116", "method": "A stack is periodic, with two abrupt interfaces on Si(001), and has no native oxide, interlayer, hydrogen or fixed charge. The insulator has just enough extra anions to take the electrons of the faces' cut bonds. The insulator was melted and quenched between the faces by the learned potential PET-MAD, with every mass set to 25 u, under restraints that keep the channel whole, its back bonds free of anions, the anions apart and the film unpolarised. Then r²SCAN relaxed it for up to about eight steps at one k-point, with the channel's inner planes held, and lined up the two sides by the potentials at their atoms. The insulator's edges are medians over 6 cells of the glass alone, which PET-MAD quenched and r²SCAN relaxed. They are from PBE0 with 1/ε∞ of exact exchange, in one snapshot of PET-MAD's zero-point and 300 K vibrations. The channel's edges are HSE06's at r²SCAN's lattice, with the valence edge raised as spin–orbit coupling raises r²SCAN's. The code is our DFT code, but for the channel's lattice and spin–orbit shift and the glass's ε∞, which are VASP's.", "check_against_measurements": {"summary": "This method failed its check, against internal photoemission from one group on 12 channels and photoemission from seven groups on silicon. Between channels, a change in the insulator's conduction edge over the channel's valence edge was 0.68 eV off (root mean square), where 0.5 was allowed and predicting no change gives 0.70. A change of insulator was 0.69 eV off for electrons, against 0.64, and 0.87 for holes, against 0.92. Without silica, both were about twice as far off as predicting no change. Against internal photoemission, the conduction edges of insulators other than silica lay 0.5 eV too low on silicon, on average, and 0.5 eV too high on germanium. Barriers for holes were 0.7 eV too high on average, and Al₂O₃'s and HfO₂'s on silicon 0.9 to 2.3 eV too high. Nine of the alloy channels weren't compared, SiGe among them. The channel's gap, which the barrier for electrons subtracts, is unchecked, as are the density, the permittivity and the bonds.", "properties": {}}, "caveats": ["The potential feels no long-range field, and it sets where the ions near the interface end up, and so the interface's dipole. Melting eight pairs again in r²SCAN moved their mean barriers by up to 0.7 eV, and the standard errors leave that out.", "A stack has a gap if r²SCAN gives it over 0.3 eV at its one k-point. The others are averaged in, and the mean is unsound if they are the majority.", "By our own rule, a cell is partly crystallised if its cations' strongest Bragg peak is over half a perfect crystal's. Glassy ones have 0.15 to 0.4 of it, and some lie between.", "The hybrid's gaps of these glasses can miss those of real films by about 2 eV either way. Silica's is 9.9 eV against a measured 8.9 (Afanas'ev and Stesmans, 2000)."], "against_photoemission": "This very pair wasn't compared. In the check's Si₀.₆Hf₀.₄O₂ on Si, the insulator's conduction edge over the channel's valence edge is 0.28 eV above one group's measured value, and the barrier for holes is 1.22 eV above one group's measured value. This design may miss by another amount.", "this_stack": {"electron_barrier_ev": 1.577, "hole_barrier_ev": 5.751, "r2scan_gap_at_one_k_point_ev": 0.339}, "mean_of_all_stacks": {"electron_barrier_ev": 2.41, "hole_barrier_ev": 4.919, "percent_with_a_gap": 90.0}, "partly_crystallised": false, "strongest_bragg_peak_of_the_cations": 0.217, "mean_atom_of_the_channel_faces": {"bonds_to_insulator_anions": 2.0, "bonds_to_insulator_cations": 0.0, "bonds_along_the_face": 0.0, "share_with_under_four_bonds": 0.062}, "largest_force_left_ev_angstrom": 0.074, "quench_ps": 13.8, "structure_from_learned_potential": {"lattice_angstrom": [[10.88, 0.0, 0.0], [0.0, 10.88, 0.0], [0.0, 0.0, 33.321]], "sites_fractional": [["Si", 0.0162, 0.0239, 0.4059], ["Si", 0.224, 0.2292, 0.4135], ["Si", 0.0021, 0.5223, 0.4073], ["Si", 0.2173, 0.7157, 0.4256], ["Si", 0.5295, 0.022, 0.3957], ["Si", 0.7364, 0.2254, 0.4056], ["Si", 0.5148, 0.5041, 0.4034], ["Si", 0.7228, 0.7059, 0.4056], ["Si", 0.1224, 0.3754, 0.3713], ["Si", 0.3658, 0.1277, 0.3688], ["Si", 0.1278, 0.8687, 0.3706], ["Si", 0.364, 0.6279, 0.3715], ["Si", 0.6286, 0.3689, 0.3648], ["Si", 0.8802, 0.1284, 0.364], ["Si", 0.626, 0.8603, 0.3656], ["Si", 0.8708, 0.6217, 0.3632], ["Si", 0.0034, 0.2561, 0.326], ["Si", 0.2465, 0.9947, 0.3278], ["Si", 0.0006, 0.7541, 0.3268], ["Si", 0.2486, 0.4991, 0.3286], ["Si", 0.4968, 0.2476, 0.3264], ["Si", 0.7513, 0.9974, 0.3264], ["Si", 0.4902, 0.7433, 0.3269], ["Si", 0.7487, 0.495, 0.3243], ["Si", 0.125, 0.125, 0.2857], ["Si", 0.375, 0.375, 0.2857], ["Si", 0.125, 0.625, 0.2857], ["Si", 0.375, 0.875, 0.2857], ["Si", 0.625, 0.125, 0.2857], ["Si", 0.875, 0.375, 0.2857], ["Si", 0.625, 0.625, 0.2857], ["Si", 0.875, 0.875, 0.2857], ["Si", 0.0, 0.0, 0.2449], ["Si", 0.25, 0.25, 0.2449], ["Si", 0.0, 0.5, 0.2449], ["Si", 0.25, 0.75, 0.2449], ["Si", 0.5, 0.0, 0.2449], ["Si", 0.75, 0.25, 0.2449], ["Si", 0.5, 0.5, 0.2449], ["Si", 0.75, 0.75, 0.2449], ["Si", 0.125, 0.375, 0.2041], ["Si", 0.375, 0.125, 0.2041], ["Si", 0.125, 0.875, 0.2041], ["Si", 0.375, 0.625, 0.2041], ["Si", 0.625, 0.375, 0.2041], ["Si", 0.875, 0.125, 0.2041], ["Si", 0.625, 0.875, 0.2041], ["Si", 0.875, 0.625, 0.2041], ["Si", 0.0, 0.25, 0.1633], ["Si", 0.25, 0.0, 0.1633], ["Si", 0.0, 0.75, 0.1633], ["Si", 0.25, 0.5, 0.1633], ["Si", 0.5, 0.25, 0.1633], ["Si", 0.75, 0.0, 0.1633], ["Si", 0.5, 0.75, 0.1633], ["Si", 0.75, 0.5, 0.1633], ["Si", 0.125, 0.125, 0.1224], ["Si", 0.375, 0.375, 0.1224], ["Si", 0.125, 0.625, 0.1224], ["Si", 0.375, 0.875, 0.1224], ["Si", 0.625, 0.125, 0.1224], ["Si", 0.875, 0.375, 0.1224], ["Si", 0.625, 0.625, 0.1224], ["Si", 0.875, 0.875, 0.1224], ["Si", 0.9937, 0.0058, 0.0811], ["Si", 0.2455, 0.2533, 0.0823], ["Si", 0.9969, 0.5042, 0.0786], ["Si", 0.2459, 0.7533, 0.0805], ["Si", 0.496, 0.0034, 0.0814], ["Si", 0.7443, 0.2545, 0.079], ["Si", 0.4999, 0.4984, 0.0809], ["Si", 0.7568, 0.7458, 0.0826], ["Si", 0.1227, 0.3742, 0.0393], ["Si", 0.3662, 0.1301, 0.0408], ["Si", 0.1204, 0.8836, 0.0402], ["Si", 0.3734, 0.6256, 0.0416], ["Si", 0.617, 0.375, 0.0352], ["Si", 0.8633, 0.1251, 0.038], ["Si", 0.627, 0.8703, 0.0463], ["Si", 0.8769, 0.6346, 0.035], ["Si", 0.0127, 0.2291, 0.9991], ["Si", 0.2222, 0.0272, 0.9982], ["Si", 0.9792, 0.7981, 0.9938], ["Si", 0.269, 0.4852, 0.0004], ["Si", 0.4601, 0.2668, 0.9948], ["Si", 0.7468, 0.9759, 0.9997], ["Si", 0.5177, 0.7384, 0.0043], ["Si", 0.7183, 0.5341, 0.9974], ["O", 0.2236, 0.9355, 0.7874], ["O", 0.9683, 0.1067, 0.5518], ["O", 0.1079, 0.1011, 0.7439], ["O", 0.6789, 0.8081, 0.8793], ["Si", 0.5191, 0.2501, 0.6553], ["Hf", 0.1568, 0.2572, 0.8724], ["Hf", 0.139, 0.4035, 0.657], ["Si", 0.5424, 0.4926, 0.5264], ["O", 0.774, 0.4887, 0.9549], ["O", 0.2259, 0.5602, 0.5297], ["O", 0.9552, 0.3509, 0.5283], ["Si", 0.9525, 0.3888, 0.8093], ["O", 0.0996, 0.9196, 0.5242], ["O", 0.9244, 0.7535, 0.6458], ["O", 0.8659, 0.7005, 0.8428], ["O", 0.0961, 0.6308, 0.4205], ["Si", 0.3278, 0.6462, 0.5062], ["Si", 0.2311, 0.0158, 0.7477], ["O", 0.6996, 0.9208, 0.6164], ["O", 0.0219, 0.5297, 0.9112], ["O", 0.0548, 0.8025, 0.9518], ["O", 0.0531, 0.7671, 0.796], ["O", 0.6102, 0.9515, 0.4804], ["O", 0.1064, 0.1009, 0.8937], ["O", 0.2082, 0.3784, 0.9106], ["Si", 0.654, 0.9715, 0.8022], ["O", 0.9841, 0.532, 0.8013], ["O", 0.4763, 0.9393, 0.8915], ["O", 0.4464, 0.268, 0.6967], ["O", 0.2249, 0.3141, 0.7283], ["Hf", 0.4732, 0.9947, 0.9468], ["O", 0.2839, 0.2825, 0.4555], ["O", 0.0188, 0.2769, 0.6974], ["O", 0.4742, 0.1825, 0.9552], ["O", 0.8513, 0.6979, 0.7632], ["O", 0.766, 0.8357, 0.7007], ["O", 0.428, 0.1937, 0.6194], ["O", 0.1199, 0.1236, 0.423], ["O", 0.4281, 0.3339, 0.7717], ["O", 0.8831, 0.0906, 0.6656], ["O", 0.2151, 0.235, 0.6514], ["O", 0.6149, 0.7282, 0.7359], ["Hf", 0.7852, 0.9141, 0.4729], ["O", 0.3215, 0.0024, 0.6366], ["O", 0.7741, 0.3066, 0.8887], ["O", 0.5356, 0.9111, 0.6817], ["O", 0.6352, 0.971, 0.7533], ["Si", 0.1689, 0.522, 0.917], ["O", 0.3028, 0.637, 0.4583], ["O", 0.143, 0.8447, 0.64], ["O", 0.1097, 0.1211, 0.9853], ["O", 0.4645, 0.8258, 0.9699], ["O", 0.638, 0.1106, 0.4119], ["Si", 0.9768, 0.961, 0.5475], ["O", 0.5037, 0.011, 0.5678], ["O", 0.5088, 0.6021, 0.6429], ["O", 0.6578, 0.1109, 0.8174], ["Si", 0.9096, 0.2351, 0.6649], ["O", 0.3462, 0.1113, 0.747], ["O", 0.7817, 0.5734, 0.7012], ["O", 0.2107, 0.5582, 0.9622], ["O", 0.806, 0.3401, 0.6724], ["O", 0.783, 0.9083, 0.816], ["Si", 0.2841, 0.1483, 0.6201], ["O", 0.476, 0.4111, 0.4397], ["O", 0.1481, 0.4352, 0.5943], ["O", 0.4619, 0.7023, 0.865], ["Si", 0.4212, 0.3176, 0.4732], ["Hf", 0.5399, 0.0009, 0.6269], ["Hf", 0.8323, 0.3932, 0.4875], ["O", 0.9251, 0.4802, 0.4468], ["Hf", 0.4818, 0.0364, 0.5105], ["O", 0.0282, 0.3092, 0.7761], ["O", 0.7807, 0.755, 0.4472], ["O", 0.3499, 0.7642, 0.6617], ["Si", 0.6009, 0.5065, 0.6205], ["O", 0.2379, 0.9291, 0.7081], ["O", 0.9722, 0.9001, 0.5929], ["Si", 0.8338, 0.4887, 0.6648], ["O", 0.9194, 0.9882, 0.4414], ["O", 0.1626, 0.8611, 0.8612], ["O", 0.4958, 0.1925, 0.4808], ["O", 0.1824, 0.8353, 0.4547], ["O", 0.8604, 0.8878, 0.984], ["O", 0.3129, 0.0033, 0.493], ["O", 0.6729, 0.4657, 0.5043], ["O", 0.5428, 0.8872, 0.8194], ["Si", 0.3402, 0.6312, 0.8489], ["Hf", 0.8397, 0.9178, 0.6495], ["O", 0.005, 0.3413, 0.8524], ["O", 0.9814, 0.4999, 0.6598], ["Si", 0.0354, 0.778, 0.6155], ["Hf", 0.8899, 0.4049, 0.9208], ["Si", 0.0935, 0.247, 0.739], ["O", 0.367, 0.5037, 0.8258], ["O", 0.6127, 0.6355, 0.9856], ["Si", 0.5369, 0.8313, 0.865], ["O", 0.313, 0.6231, 0.5979], ["Hf", 0.0516, 0.2574, 0.569], ["Hf", 0.6905, 0.2742, 0.8395], ["O", 0.3686, 0.3828, 0.9843], ["O", 0.5703, 0.501, 0.5736], ["Si", 0.7598, 0.6956, 0.7264], ["O", 0.2736, 0.5237, 0.6659], ["O", 0.8084, 0.3611, 0.8041], ["O", 0.2876, 0.2703, 0.8316], ["O", 0.7821, 0.262, 0.4505], ["Si", 0.2646, 0.8846, 0.6634], ["O", 0.747, 0.5309, 0.627], ["O", 0.2792, 0.9874, 0.9549], ["O", 0.5261, 0.3391, 0.8432], ["Si", 0.1898, 0.5709, 0.5768], ["Si", 0.4001, 0.3611, 0.8196], ["Si", 0.8104, 0.8327, 0.8579], ["O", 0.91, 0.9042, 0.8846], ["Si", 0.179, 0.8211, 0.8153], ["Si", 0.3646, 0.2565, 0.7368], ["O", 0.5709, 0.3759, 0.6397], ["Si", 0.3615, 0.6255, 0.6443], ["O", 0.6532, 0.0088, 0.9639], ["O", 0.282, 0.7158, 0.8136], ["O", 0.8582, 0.9047, 0.5253], ["Si", 0.9396, 0.6737, 0.8018], ["O", 0.9785, 0.2722, 0.6227], ["O", 0.9637, 0.2884, 0.9571], ["O", 0.302, 0.7851, 0.5218], ["Hf", 0.0753, 0.9266, 0.9069], ["O", 0.6192, 0.1417, 0.654], ["O", 0.2427, 0.6064, 0.8847], ["O", 0.4358, 0.3897, 0.5158], ["O", 0.4724, 0.6185, 0.5133], ["O", 0.6194, 0.6043, 0.4181], ["O", 0.2125, 0.1588, 0.578], ["Si", 0.2214, 0.8892, 0.4986], ["O", 0.0795, 0.6711, 0.5854], ["Si", 0.6179, 0.8708, 0.7186]]}, "structure_after_r2scan": {"lattice_angstrom": [[10.88, 0.0, 0.0], [0.0, 10.88, 0.0], [0.0, 0.0, 33.321]], "sites_fractional": [["Si", 0.022, 0.0256, 0.406], ["Si", 0.2277, 0.229, 0.4134], ["Si", 0.0134, 0.5267, 0.4084], ["Si", 0.2309, 0.7198, 0.4223], ["Si", 0.5386, 0.0271, 0.3927], ["Si", 0.7423, 0.2255, 0.4054], ["Si", 0.5215, 0.5058, 0.4034], ["Si", 0.7293, 0.7042, 0.407], ["Si", 0.1259, 0.3759, 0.3719], ["Si", 0.3681, 0.1288, 0.3682], ["Si", 0.1327, 0.8671, 0.3725], ["Si", 0.3694, 0.6252, 0.3716], ["Si", 0.6344, 0.3701, 0.3654], ["Si", 0.8853, 0.1281, 0.3642], ["Si", 0.6313, 0.8577, 0.3665], ["Si", 0.8779, 0.6233, 0.3644], ["Si", 0.0055, 0.2579, 0.326], ["Si", 0.2466, 0.9943, 0.3278], ["Si", 0.0038, 0.7573, 0.327], ["Si", 0.2507, 0.4996, 0.3284], ["Si", 0.5007, 0.2506, 0.3263], ["Si", 0.7531, 0.9995, 0.3266], ["Si", 0.4925, 0.7438, 0.3269], ["Si", 0.7531, 0.4982, 0.3248], ["Si", 0.125, 0.125, 0.2857], ["Si", 0.375, 0.375, 0.2857], ["Si", 0.125, 0.625, 0.2857], ["Si", 0.375, 0.875, 0.2857], ["Si", 0.625, 0.125, 0.2857], ["Si", 0.875, 0.375, 0.2857], ["Si", 0.625, 0.625, 0.2857], ["Si", 0.875, 0.875, 0.2857], ["Si", 0.0, 0.0, 0.2449], ["Si", 0.25, 0.25, 0.2449], ["Si", 0.0, 0.5, 0.2449], ["Si", 0.25, 0.75, 0.2449], ["Si", 0.5, 0.0, 0.2449], ["Si", 0.75, 0.25, 0.2449], ["Si", 0.5, 0.5, 0.2449], ["Si", 0.75, 0.75, 0.2449], ["Si", 0.125, 0.375, 0.2041], ["Si", 0.375, 0.125, 0.2041], ["Si", 0.125, 0.875, 0.2041], ["Si", 0.375, 0.625, 0.2041], ["Si", 0.625, 0.375, 0.2041], ["Si", 0.875, 0.125, 0.2041], ["Si", 0.625, 0.875, 0.2041], ["Si", 0.875, 0.625, 0.2041], ["Si", 0.0, 0.25, 0.1633], ["Si", 0.25, 0.0, 0.1633], ["Si", 0.0, 0.75, 0.1633], ["Si", 0.25, 0.5, 0.1633], ["Si", 0.5, 0.25, 0.1633], ["Si", 0.75, 0.0, 0.1633], ["Si", 0.5, 0.75, 0.1633], ["Si", 0.75, 0.5, 0.1633], ["Si", 0.125, 0.125, 0.1224], ["Si", 0.375, 0.375, 0.1224], ["Si", 0.125, 0.625, 0.1224], ["Si", 0.375, 0.875, 0.1224], ["Si", 0.625, 0.125, 0.1224], ["Si", 0.875, 0.375, 0.1224], ["Si", 0.625, 0.625, 0.1224], ["Si", 0.875, 0.875, 0.1224], ["Si", 0.9962, 0.0035, 0.0814], ["Si", 0.2477, 0.2515, 0.0831], ["Si", 0.998, 0.5035, 0.0795], ["Si", 0.2474, 0.7518, 0.081], ["Si", 0.4984, 0.0016, 0.0823], ["Si", 0.7459, 0.2534, 0.0799], ["Si", 0.5, 0.4981, 0.0812], ["Si", 0.7593, 0.7441, 0.083], ["Si", 0.1254, 0.3743, 0.041], ["Si", 0.371, 0.1282, 0.0423], ["Si", 0.1251, 0.8822, 0.0405], ["Si", 0.3739, 0.6257, 0.0416], ["Si", 0.6193, 0.3739, 0.0367], ["Si", 0.8656, 0.1239, 0.0393], ["Si", 0.6292, 0.8699, 0.0477], ["Si", 0.8817, 0.6335, 0.0352], ["Si", 0.0181, 0.2274, 0.0027], ["Si", 0.2287, 0.027, 0.0001], ["Si", 0.9834, 0.7978, 0.9952], ["Si", 0.2712, 0.4811, 0.0019], ["Si", 0.465, 0.2651, 0.9974], ["Si", 0.7509, 0.9747, 0.0019], ["Si", 0.5219, 0.7379, 0.006], ["Si", 0.7211, 0.532, 0.0005], ["O", 0.2302, 0.9218, 0.7836], ["O", 0.9906, 0.1022, 0.5519], ["O", 0.1187, 0.0975, 0.7422], ["O", 0.6822, 0.7964, 0.8768], ["Si", 0.5384, 0.253, 0.6581], ["Hf", 0.1668, 0.2456, 0.8725], ["Hf", 0.1557, 0.4061, 0.6514], ["Si", 0.5484, 0.4832, 0.5273], ["O", 0.7737, 0.4824, 0.9575], ["O", 0.2395, 0.5699, 0.5263], ["O", 0.9673, 0.3461, 0.5261], ["Si", 0.9636, 0.3813, 0.8059], ["O", 0.1149, 0.9078, 0.5261], ["O", 0.9517, 0.7572, 0.6478], ["O", 0.8711, 0.6913, 0.8402], ["O", 0.1116, 0.6265, 0.4249], ["Si", 0.3478, 0.6528, 0.5038], ["Si", 0.2408, 0.0101, 0.7457], ["O", 0.7167, 0.9234, 0.6157], ["O", 0.0228, 0.5194, 0.9115], ["O", 0.0552, 0.8023, 0.9519], ["O", 0.0559, 0.7613, 0.7931], ["O", 0.6167, 0.9512, 0.4815], ["O", 0.108, 0.0926, 0.8951], ["O", 0.2099, 0.37, 0.9105], ["Si", 0.6595, 0.9652, 0.8007], ["O", 0.9933, 0.5257, 0.7992], ["O", 0.4876, 0.9379, 0.8919], ["O", 0.4645, 0.2544, 0.6997], ["O", 0.2418, 0.307, 0.7301], ["Hf", 0.4799, 0.9932, 0.9478], ["O", 0.2887, 0.282, 0.4557], ["O", 0.0414, 0.2757, 0.6925], ["O", 0.482, 0.1806, 0.9579], ["O", 0.8552, 0.6886, 0.7607], ["O", 0.7803, 0.8357, 0.6984], ["O", 0.4511, 0.2031, 0.6203], ["O", 0.1242, 0.125, 0.425], ["O", 0.4408, 0.3253, 0.7745], ["O", 0.9047, 0.0913, 0.6618], ["O", 0.2375, 0.2401, 0.6497], ["O", 0.6257, 0.7244, 0.7307], ["Hf", 0.7915, 0.9135, 0.4715], ["O", 0.3435, 0.0093, 0.6348], ["O", 0.7905, 0.2934, 0.8888], ["O", 0.5489, 0.9152, 0.6791], ["O", 0.6431, 0.964, 0.7517], ["Si", 0.1703, 0.5133, 0.9175], ["O", 0.3282, 0.648, 0.4563], ["O", 0.1648, 0.8551, 0.6333], ["O", 0.1169, 0.1227, 0.9882], ["O", 0.4709, 0.8252, 0.971], ["O", 0.643, 0.1108, 0.4138], ["Si", 0.9894, 0.9564, 0.5455], ["O", 0.5205, 0.0252, 0.5672], ["O", 0.5251, 0.6096, 0.6392], ["O", 0.6679, 0.1043, 0.8163], ["Si", 0.9324, 0.2356, 0.66], ["O", 0.3567, 0.1033, 0.7496], ["O", 0.7963, 0.5712, 0.6967], ["O", 0.2104, 0.5493, 0.9628], ["O", 0.8275, 0.3386, 0.668], ["O", 0.7871, 0.8989, 0.8139], ["Si", 0.3079, 0.1557, 0.6179], ["O", 0.4819, 0.4163, 0.4409], ["O", 0.1683, 0.4376, 0.5903], ["O", 0.4594, 0.7029, 0.8651], ["Si", 0.426, 0.3188, 0.4722], ["Hf", 0.5601, 0.0099, 0.6249], ["Hf", 0.8405, 0.3924, 0.4863], ["O", 0.9319, 0.4846, 0.4476], ["Hf", 0.4895, 0.0407, 0.5095], ["O", 0.0278, 0.3074, 0.7691], ["O", 0.7898, 0.7509, 0.4492], ["O", 0.3634, 0.7659, 0.6602], ["Si", 0.6119, 0.5027, 0.6202], ["O", 0.2501, 0.932, 0.7043], ["O", 0.9784, 0.8952, 0.5914], ["Si", 0.8502, 0.4875, 0.6602], ["O", 0.9276, 0.9902, 0.4428], ["O", 0.1644, 0.8568, 0.8583], ["O", 0.5046, 0.1956, 0.4802], ["O", 0.1974, 0.8362, 0.4549], ["O", 0.8644, 0.8869, 0.9863], ["O", 0.3174, 0.012, 0.4948], ["O", 0.6813, 0.4576, 0.5071], ["O", 0.5466, 0.8849, 0.8186], ["Si", 0.3417, 0.6239, 0.8497], ["Hf", 0.8595, 0.9186, 0.6471], ["O", 0.0262, 0.3278, 0.8464], ["O", 0.9976, 0.5015, 0.6559], ["Si", 0.0533, 0.7796, 0.6137], ["Hf", 0.8899, 0.3993, 0.9244], ["Si", 0.1071, 0.2437, 0.7355], ["O", 0.3753, 0.4935, 0.8293], ["O", 0.6177, 0.6346, 0.9881], ["Si", 0.54, 0.8287, 0.8644], ["O", 0.3264, 0.6293, 0.5954], ["Hf", 0.0725, 0.2563, 0.5639], ["Hf", 0.7049, 0.2656, 0.8397], ["O", 0.3715, 0.3795, 0.9863], ["O", 0.5696, 0.4739, 0.5754], ["Si", 0.7709, 0.6922, 0.7222], ["O", 0.291, 0.525, 0.6628], ["O", 0.8179, 0.3563, 0.8042], ["O", 0.3074, 0.2565, 0.8354], ["O", 0.7896, 0.2605, 0.4508], ["Si", 0.2828, 0.8896, 0.6596], ["O", 0.7598, 0.5274, 0.6228], ["O", 0.2877, 0.9882, 0.957], ["O", 0.5429, 0.335, 0.8454], ["Si", 0.206, 0.5754, 0.5731], ["Si", 0.4145, 0.3524, 0.8224], ["Si", 0.8135, 0.8224, 0.8555], ["O", 0.911, 0.8943, 0.8829], ["Si", 0.1825, 0.8115, 0.8129], ["Si", 0.3792, 0.2478, 0.739], ["O", 0.5845, 0.3874, 0.6489], ["Si", 0.3771, 0.629, 0.6412], ["O", 0.659, 0.007, 0.9655], ["O", 0.2808, 0.7014, 0.813], ["O", 0.8679, 0.9077, 0.5239], ["Si", 0.9446, 0.6657, 0.7991], ["O", 0.0041, 0.2736, 0.6186], ["O", 0.9669, 0.2879, 0.9609], ["O", 0.3266, 0.7918, 0.5207], ["Hf", 0.0762, 0.917, 0.9051], ["O", 0.6407, 0.1467, 0.6544], ["O", 0.2443, 0.6004, 0.8857], ["O", 0.4377, 0.3867, 0.5159], ["O", 0.4872, 0.6153, 0.5164], ["O", 0.6237, 0.6057, 0.4205], ["O", 0.2386, 0.1666, 0.5757], ["Si", 0.2358, 0.8895, 0.4979], ["O", 0.0926, 0.6696, 0.5844], ["Si", 0.6302, 0.8689, 0.7153]]}, "definitions": "The barrier for holes is the channel's valence edge less the insulator's, and that for electrons is the insulator's conduction edge less the channel's. By our own rule, the glass's valence edge passes over one filled level for every 20 anions, which in oxides usually puts it 0.2 to 0.7 eV under the highest, and with nitrogen can put it further. Its conduction edge passes over up to as many empty levels that are spread over fewer than ten atoms.", "run_times": ["r²SCAN and HSE06 on the channel's crystal in our DFT code (8 atoms): 26 s on 16 vCPUs (Intel Xeon).", "melt, quench and vibrations of the glass with PET-MAD, 6 runs (111 atoms): 2,100 to 2,562 s each on 4 vCPUs (AMD EPYC).", "r²SCAN relaxation of the glass in our DFT code, 6 runs (111 atoms): 136 to 384 s each on 16 vCPUs (AMD EPYC, Intel Xeon).", "levels of the glass in our DFT code, once with HSE06 and twice with dielectric-dependent PBE0, 6 runs (111 atoms): 381 to 595 s each on 16 vCPUs (AMD EPYC, Intel Xeon).", "melt and quench of the insulator on the channel with PET-MAD, 10 runs (224 atoms): 524 to 1,527 s each on 16 vCPUs (AMD EPYC, Intel Xeon).", "r²SCAN relaxation of the stack in our DFT code, 10 runs (224 atoms): 107 to 235 s each on 16 vCPUs (AMD EPYC, Intel Xeon)."]}